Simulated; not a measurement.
{"formula": "LuIr2", "space_group": "Fd-3m", "property": "the formation energy and the cohesive energy", "method": {"name": "the RPA on formation and cohesion, starting from the crystal as relaxed in r²SCAN", "program": "VASP 6.6.1", "as_run": ["VASP calculated the energy by the RPA, with exact exchange, on r²SCAN's orbitals, for the structure that r²SCAN relaxed, and moved no atom."], "by_quantity": ["formation energy, cohesive energy: RPA"], "in_general": "Exact exchange plus correlation in the random-phase approximation (RPA), on r²SCAN's orbitals, for the relaxed crystal, its elements and most free atoms, without vibrations. It takes metals and magnets. In our tests it missed 41 measured formation enthalpies by 0.05 eV per atom on average, and r²SCAN by 0.07. Twelve light insulators' cohesive energies were 0.1 to 0.4 eV per atom below the measurements in Goldzak et al. (2022). VASP gives the exchange and correlation energies. In a second check, our DFT code repeats them for the crystal and most elements, but no free atom. Our own scripts combine and extrapolate runs with several cutoffs, k-meshes, boxes and frozen cores.", "caveats": ["The error is judged from the changes with the k-mesh and from tests against a second program. The cohesive energy's error also has an allowance for the free atoms, which is largest, and partly a guess, for an open d shell. Both errors leave out the RPA's own error.", "The RPA's orbitals, r²SCAN's and not PBEsol's, were chosen here partly because they matched measured energies and volumes slightly better, in tests that may have included this crystal."]}, "notes": ["VASP calculated the energy by the RPA, with exact exchange, on r²SCAN's orbitals, for the structure that r²SCAN relaxed, and moved no atom.", "The error is judged from the changes with the k-mesh and from tests against a second program. The cohesive energy's error also has an allowance for the free atoms, which is largest, and partly a guess, for an open d shell. Both errors leave out the RPA's own error. The calculations went as far as 64 k-points for LuIr₂."], "caution": "Some of these results are doubtful; see the notes after them.", "values": {"formation_energy_by_the_RPA_in_eV_per_atom": -0.75, "cohesive_energy_by_the_RPA_in_eV_per_atom": 6.93}, "structure": {"origin_choice": 2, "cell": {"a": 7.463}, "sites": [["Lu", "8a", 0.125, 0.125, 0.125], ["Ir", "16d", 0.5, 0.5, 0.5]], "relaxed_in": "r²SCAN", "starting_structure": "a measured one from the Crystallography Open Database"}, "notes_on_the_results": {"notes": ["Formation energy by the RPA: −0.75 ± 0.14 eV per atom, from hcp Lu (space group P6_3/mmc) and fcc Ir (space group Fm-3m), whose energies were found beforehand. VASP has no atomic dataset made for the empty states of Lu, and the error has a rough allowance for that. In our tests VASP's RPA bound LuS 0.27 eV per atom more weakly than is measured, where r²SCAN missed by 0.09, and it bound LuN and LuH₂ 0.13 and 0.08 more weakly than our DFT code's did. Solid Lu and Ir are as r²SCAN+rVV10 relaxed them.", "r²SCAN itself gives a formation energy of −0.875 eV per atom. From the RPA's forms of the elements, without the false moments that it gives metallic Lu, it would give about −0.88.", "Cohesive energy by the RPA: 6.93 ± 0.24 eV per atom, from free atoms, without zero-point motion. For comparison, it gives 4.1 ± 0.5 for hcp Lu and 7.2 ± 0.3 for fcc Ir, in eV per atom.", "r²SCAN itself gives a cohesive energy of 7.07 eV per atom. All of these leave out spin–orbit coupling, which lowers a free atom of Lu or Ir, whose shell is open. That alone would make a measured cohesive energy lower."], "on_the_method": {"caveats": ["VASP has no atomic dataset made for the empty states of Lu, and the error has a rough allowance for that. In our tests VASP's RPA bound LuS 0.27 eV per atom more weakly than is measured, where r²SCAN missed by 0.09, and it bound LuN and LuH₂ 0.13 and 0.08 more weakly than our DFT code's did."], "uncertainty_of_the_calculation": {"formation energy": "0.14 eV per atom", "cohesive energy": "0.24 eV per atom"}}}, "run_times": {"this_calculation": ["Choice of k-meshes: 1 s on 4 vCPUs (Intel Xeon).", "VASP, r²SCAN ground state (6 atoms, 12×12×12 k-mesh): 1.9 min on 16 vCPUs (AMD EPYC).", "VASP, RPA@r²SCAN total energy with its ground state (6 atoms, 3×3×3 k-mesh, 540 eV cutoff, all bands, 360 eV response cutoff): 94 min on 32 vCPUs (AMD EPYC).", "VASP, RPA@r²SCAN total energy at reduced cutoffs with its ground state, 2 runs (6 atoms, 400 eV cutoff, bands to 209 eV, 142 eV response cutoff): 6.2 min (3×3×3 k-mesh) and 12 min (32 k-points) on 16 vCPUs (AMD EPYC).", "VASP, RPA@r²SCAN total energy at reduced cutoffs with its ground state (6 atoms, 4×4×4 k-mesh, 400 eV cutoff, bands to 209 eV, 142 eV response cutoff): 11 min on 32 vCPUs (Intel Xeon).", "Together these used 62 vCPU-hours."]}}